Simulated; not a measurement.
{"formula": "Cu6AuZn12", "space_group": "R-3", "property": "electric field gradients and quadrupole couplings", "method": {"name": "r²SCAN", "program": "dft", "known_error": "These runs use's own PAW data, which differ from the ground state's."}, "notes": ["The gradients are for atoms at rest. Vzz is the tensor's principal value of largest size. A coupling is the size of eQVzz/h, for the isotope's tabulated quadrupole moment Q (Stone, IAEA, INDC(NDS)-0833, 2021). A site's number counts its element's sites in the structure's order.", "Spin–orbit coupling is left out, which can move the gradients at and beside Au. In our tests it moved some heavy elements' by next to nothing, and Bi's in Bi₂Se₃ by over half."], "caution": "Some of these results are doubtful; see the notes after them.", "values": {"sites": {"Cu": {"Vzz_1e21_V_per_m2": 0.71, "asymmetry": 0.76, "isotope": "63Cu", "quadrupole_coupling_size_MHz": 3.76, "highest_NQR_line_MHz": 2.05}, "Au": {"Vzz_1e21_V_per_m2": 2.12, "asymmetry": 0.0, "Vzz_axis": "along c", "isotope": "197Au", "quadrupole_coupling_size_MHz": 28.1, "highest_NQR_line_MHz": 14.0}, "Zn1": {"Vzz_1e21_V_per_m2": 1.21, "asymmetry": 0.48, "isotope": "67Zn", "quadrupole_coupling_size_MHz": 3.58, "highest_NQR_line_MHz": 1.03}, "Zn2": {"Vzz_1e21_V_per_m2": -0.88, "asymmetry": 0.5, "isotope": "67Zn", "quadrupole_coupling_size_MHz": 2.61, "highest_NQR_line_MHz": 0.749}}}, "structure": {"cell": {"a": 11.554, "c": 6.484}, "sites": [["Cu", "18f", 0.0337, 0.2787, 0.3289], ["Au", "3a", 0, 0, 0], ["Zn", "18f", 0.0132, 0.1435, 0.6601], ["Zn", "18f", 0.0633, 0.5597, 0.6713]], "relaxed_in": "r²SCAN", "starting_structure": "a calculated one from the Alexandria database"}, "ground_state": {"method": "r²SCAN", "program": "dft", "energy_above_hull_meV_per_atom": 49, "magnetic_order": "none"}, "notes_on_the_results": {"notes": ["At Au, a coarser mesh of k-points changes the gradient by 19%.", "By Löwdin's projections in the DFT code, Au's d orbitals hold 9.76 electrons, and dxy + dx²−y² − (dxz + dyz)/2 − dz² is 0.00, with z along the axis of Vzz. These counts move charge from anions to cations, so they compare only between sites with like neighbours, and to about 0.03 electron. A positive imbalance makes Vzz more positive, but uneven p orbitals, which aren't counted, often outweigh it.", "The gradient at Au is less sure than the known error says. Those of linear gold(I) were 11 to 38% too small, and those of square-planar gold(III) up to 1.9 mm/s off, most of all where the measured one is near zero.", "At Cu, Zn1 and Zn2, a coarser mesh of k-points may change the gradient by up to a quarter, or by 0.04 × 10²¹ V/m² where it is small."]}, "run_times": {"this_property": ["r²SCAN single point with electric field gradients (19 atoms, 864 k-points): 54 s on 16 vCPUs (Intel Xeon).", "r²SCAN single point with electric field gradients on a coarser k-mesh as a check (19 atoms, 392 k-points): 97 s on 4 vCPUs (Intel Xeon).", "r²SCAN single point (19 atoms, 392 k-points): 38 s on 16 vCPUs (Intel Xeon).", "Together these used 31 vCPU-minutes."]}}